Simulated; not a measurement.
{"formula": "BaCa2LaRh", "space_group": "P4/mmm", "property": "magnetic moments under pressure", "method": {"name": "r²SCAN, from cells of slightly less and more volume with the shape and atoms relaxed, at 0 K", "program": "dft", "known_error": "In our tests of r²SCAN on three strongly magnetic metals, the net moment's fall with pressure was within 12% of the measured one in two of them, but three times too small in YFe₂, and in 29 crystals whose d ln m/d ln V was 1 or more, another meta-GGA found no magnetic order in half, and typically differed by a factor of two in the rest."}, "caution": "Some of these results are doubtful; see the notes after them.", "values": {"log_moment_slope_with_log_volume": null, "hydrostatic_bulk_modulus_GPa": 25.5}, "structure": {"cell": {"a": 5.904, "c": 5.445}, "sites": [["Ba", "1a", 0, 0, 0], ["Ca", "2e", 0, 0.5, 0.5], ["La", "1c", 0.5, 0.5, 0], ["Rh", "1d", 0.5, 0.5, 0.5]], "relaxed_in": "r²SCAN", "starting_structure": "a calculated one from the Alexandria database"}, "ground_state": {"method": "r²SCAN", "program": "dft", "energy_above_hull_meV_per_atom": 31, "magnetic_order": "ferromagnetic", "kind_of_order_is_decided_in_this_method": false}, "notes_on_the_results": {"notes": ["With 2% less and more volume (steps of 0.02 in ln V), and the shape and atoms relaxed, in the same magnetic order, the pressure changes by +0.51 and −0.51 GPa, which is a bulk modulus of 25.5 GPa. Each 1% of volume changes a by 0.44% and c by 0.12%.", "The integral of the spin density's size, which is 0.19 μB per atom, changes by −30.17% when squeezed and by +8.92% when stretched. Those make no single slope, as where the spin state changes. The squeezed side alone gives a d ln m/d ln V of 15.09 and the stretched side 4.46, and neither counts as a result.", "The remaining notes are on the crystal's structure and ground state.", "The magnetic order is undecided, since the lowest states are too close to rank with confidence. DFT often gives a metal weak moments that the real one lacks, so this one's may not be real."]}, "run_times": {"this_property": ["r²SCAN relaxation in a fixed cell, 7 runs (5 atoms, 432 k-points, spin-polarised, 1 step): 16 to 22 s each on 16 vCPUs, summing to 2.2 min."]}}